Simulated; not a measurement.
{"series": "V in the voids of amorphous W–N", "what_changes": "the share of N", "about": "These values are gathered from the members' own records, and the series may have further members that aren't given here. A pair of members is compared in the methods that have both. The methods disagree on it if two put it in opposite orders, each by more than any stated margin, and it's otherwise too close to tell if one is within that margin. Signs are counted likewise. A percentage is null where the mean size is within the margin. Agreement between methods doesn't show that they're right.", "quantities": [{"quantity": "the mean solution energy of an extra atom that was put into a void, against its element, in eV", "methods_and_checks": ["Plane-wave PAW DFT, on paths that a learned potential proposed, in cells of 100 to 120 atoms that learned potentials quenched. The other methods are single points on them, and PBEsol's and RPBE's are scaled to their own volumes. This missed its check. It rests on three loose measurements of Cu's activation energy, with a mark of 25% on average. The last probably includes the energy of solution, and our mean top over the element is 58% under it. We found no value that we could use for amorphous Ta–N, Ta–Si–N, Ti–Si–N, W–N or a carbide. In 32 scored cases in metallic glasses the same barrier was on average 53% off, and too low in all. So these single hops' barriers and rates shouldn't be taken for those of long-range diffusion. No solution energy was checked. Sites differ, so in nitrides and carbides a case's mean solution energy has a standard error of about 0.24 eV (34% of its typical size), and its mean barrier one of 0.23 eV (18%). In other hosts those are 0.16 eV (26%) and 0.18 eV (16%)."], "members": [{"member": "amorphous W₄N", "r²SCAN": -0.15, "PBEsol": -0.09, "RPBE": -0.04}, {"member": "amorphous W₂N", "note": "Its record has doubts on 1 of 6 places.", "PBEsol": -0.94, "RPBE": -0.66}, {"member": "amorphous WN", "r²SCAN": -1.36, "PBEsol": -1.67, "RPBE": -1.06}]}, {"quantity": "the mean barrier of the lowest single hop that was found from where it came to rest, in eV", "methods_and_checks": ["Plane-wave PAW DFT, on paths that a learned potential proposed, in cells of 100 to 120 atoms that learned potentials quenched. The other methods are single points on them, and PBEsol's and RPBE's are scaled to their own volumes. This missed its check. It rests on three loose measurements of Cu's activation energy, with a mark of 25% on average. The last probably includes the energy of solution, and our mean top over the element is 58% under it. We found no value that we could use for amorphous Ta–N, Ta–Si–N, Ti–Si–N, W–N or a carbide. In 32 scored cases in metallic glasses the same barrier was on average 53% off, and too low in all. So these single hops' barriers and rates shouldn't be taken for those of long-range diffusion. No solution energy was checked. Sites differ, so in nitrides and carbides a case's mean solution energy has a standard error of about 0.24 eV (34% of its typical size), and its mean barrier one of 0.23 eV (18%). In other hosts those are 0.16 eV (26%) and 0.18 eV (16%)."], "members": [{"member": "amorphous W₄N", "r²SCAN": 1.74, "PBEsol": 1.7, "RPBE": 1.6}, {"member": "amorphous W₂N", "note": "Its record has doubts on 1 of 6 places.", "r²SCAN": 1.11, "PBEsol": 1.19, "RPBE": 1.08}, {"member": "amorphous WN", "r²SCAN": 1.56, "PBEsol": 1.68, "RPBE": 1.51}], "agreement": {"margin": 0.05, "all methods": {"on_each_member's_sign": {"agree": 3, "disagree": 0}, "on_each_pair's_order": {"agree": 2, "disagree": 0, "too_close_to_tell": 1}}, "PBEsol against r²SCAN": {"on_each_member's_sign": {"agree": 3, "disagree": 0}, "on_each_pair's_order": {"agree": 2, "disagree": 0, "too_close_to_tell": 1}, "mean_difference": 0.0533, "mean_absolute_difference_as_percent_of_the_mean_size": 5.4, "mean_absolute_difference_in_changes_between_members_as_percent_of_their_mean_size": 25.4}, "RPBE against r²SCAN": {"on_each_member's_sign": {"agree": 3, "disagree": 0}, "on_each_pair's_order": {"agree": 3, "disagree": 0}, "mean_difference": -0.0733, "mean_absolute_difference_as_percent_of_the_mean_size": 5.0, "mean_absolute_difference_in_changes_between_members_as_percent_of_their_mean_size": 17.5}}}, {"quantity": "the mean energy at that hop's top, against the guest's element, in eV", "methods_and_checks": ["Plane-wave PAW DFT, on paths that a learned potential proposed, in cells of 100 to 120 atoms that learned potentials quenched. The other methods are single points on them, and PBEsol's and RPBE's are scaled to their own volumes. This missed its check. It rests on three loose measurements of Cu's activation energy, with a mark of 25% on average. The last probably includes the energy of solution, and our mean top over the element is 58% under it. We found no value that we could use for amorphous Ta–N, Ta–Si–N, Ti–Si–N, W–N or a carbide. In 32 scored cases in metallic glasses the same barrier was on average 53% off, and too low in all. So these single hops' barriers and rates shouldn't be taken for those of long-range diffusion. No solution energy was checked. Sites differ, so in nitrides and carbides a case's mean solution energy has a standard error of about 0.24 eV (34% of its typical size), and its mean barrier one of 0.23 eV (18%). In other hosts those are 0.16 eV (26%) and 0.18 eV (16%)."]}]}